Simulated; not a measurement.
{"formula": "ZrPdPtIn", "space_group": "F-43m", "property": "orbital make-up of the electronic states", "method": {"name": "r²SCAN, with Löwdin's projections of the states", "program": "our DFT code", "known_error": "In our tests on 61 crystals, our DFT code and VASP agreed within 0.05 eV on a centre and 1 point on a share nine times in ten, but another choice of orbitals often changes a share by 10 to 60% of itself, and typically moves a centre by 0.1 eV, or by 0.3 for an early metal's d and 0.7 for a metal's p."}, "notes": ["Our DFT code projects the states on free atoms' orbitals, made orthogonal by Löwdin's method, and our own script averages over energy, so counts and shares are approximate.", "A shell's centre is the mean energy of the middle 80% of its filled states, over all its element's atoms, and its marks are the means around their 10% and 90% points. Its count includes its share of the bonds, so a formally empty shell has one too.", "Energies are from the Fermi level, and states are counted down to −12 eV, or −17 for Zr 4d, In 5s and In 5p. A shell may have gaps between its marks, so its centre is a mean and needn't be a level. Weight in a distant band can pull a mark far out, and the centre too.", "Densities of states are of both spins, and are converged to about 5%, except beside narrow peaks and in dips. Those at the Fermi level are averaged over about 0.1 eV, so beside a steep edge they take in its tail.", "The rest of the states lies in shells that aren't named, such as most elements' outer s, or in no orbital, as between the atoms. Most metals' empty p shells aren't projected on, so their neighbours' counts and shares take in part of that weight.", "These states are calculated without spin–orbit coupling, which would split In 5p and Pt 5d."], "values": {"filled_shells": {"Zr 4d": {"electrons_per_atom": 2.9, "centre_eV": -3.03, "lower_mark_eV": -5.8, "upper_mark_eV": -0.4}, "Pd 4d": {"electrons_per_atom": 9.3, "centre_eV": -3.43, "lower_mark_eV": -4.9, "upper_mark_eV": -1.9}, "Pt 5d": {"electrons_per_atom": 8.9, "centre_eV": -3.76, "lower_mark_eV": -5.0, "upper_mark_eV": -2.1}, "In 5s": {"electrons_per_atom": 1.1, "centre_eV": -6.62, "lower_mark_eV": -8.4, "upper_mark_eV": -1.9}, "In 5p": {"electrons_per_atom": 2.4, "centre_eV": -3.46, "lower_mark_eV": -6.0, "upper_mark_eV": -0.5}}, "states_at_the_fermi_level_per_eV_per_atom": 0.58, "mean_states_per_eV_per_atom_in_ranges_from_the_fermi_level": {"−1.5 to 0 eV": 0.53, "−0.3 to 0 eV": 0.53, "0 to 0.3 eV": 0.62, "0 to 1.5 eV": 0.42}, "shares_at_the_fermi_level_percent": {"Zr 4d": 42, "In 5p": 18, "Pd 4d": 16, "Pt 5d": 15, "In 5s": 1, "the rest": 8}, "states_at_the_fermi_level_per_eV_per_atom_of_its_element": {"Zr 4d": 0.96, "Pd 4d": 0.37, "Pt 5d": 0.34, "In 5s": 0.034, "In 5p": 0.43}}, "structure": {"cell": {"a": 6.593}, "sites": [["Zr", "4a", 0, 0, 0], ["Pd", "4c", 0.25, 0.25, 0.25], ["Pt", "4d", 0.75, 0.75, 0.75], ["In", "4b", 0.5, 0.5, 0.5]], "relaxed_in": "r²SCAN", "starting_structure": "a calculated one from the Alexandria database"}, "ground_state": {"method": "r²SCAN", "program": "our DFT code", "energy_above_hull_meV_per_atom": 30, "magnetic_order": "none"}, "notes_on_the_results": {"notes": ["Within 1.5 eV of the Fermi level the density of states, per eV and atom and averaged over about 0.1 eV, is highest (0.81) at −1.15 eV. It stays above half of that from −1.28 to +0.42 eV. Within 1.5 eV of the Fermi level it is lowest (0.18) at the lower end of that range."]}, "run_times": {"this_property": ["Our DFT code, r²SCAN single point with density of states (4 atoms, 9×9×9 k-mesh, 17×17×17 k-mesh for the density of states): 16 s on 4 vCPUs (AMD EPYC)."]}}